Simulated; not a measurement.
{"formula": "C14H14Br2N6O", "space_group": "P-1", "property": "Bader charges", "method": {"name": "r²SCAN+rVV10, with Bader's analysis of the density", "program": "our DFT code", "known_error": "In our tests on over 100 crystals, our DFT code's and VASP's mean charges of an element differed by 0.01 e in the median, and by about 0.3 e at most, in perchlorates, where our DFT code's match a calculation with all the electrons."}, "notes": ["Sites are numbered by element in the order of the structure's list, and are given only where an element's atoms differ by 0.05 e or more.", "A Bader charge is not an oxidation state: in a salt it's usually smaller, and in an alloy it also counts how the atoms share the space.", "Our own script averages the atoms' charges, and gives any maximum of the density on a bond between two like atoms of a non-metal or metalloid to those atoms.", "The remaining notes are on the crystal's structure and ground state.", "In a crystal of molecules, the gap in r²SCAN+rVV10 was typically 35 to 45% narrower than by G₀W₀ in our tests."], "structure": {"cell": {"a": 6.962, "b": 7.538, "c": 16.258, "alpha": 99.14, "beta": 96.64, "gamma": 107.57}, "sites": [["C", "2i", 0.0109, 0.3708, 0.3327], ["C", "2i", 0.0124, 0.765, 0.6179], ["C", "2i", 0.0263, 0.412, 0.8322], ["C", "2i", 0.09, 0.6925, 0.7509], ["C", "2i", 0.1149, 0.6118, 0.8232], ["C", "2i", 0.1312, 0.9559, 0.6508], ["C", "2i", 0.2273, 0.2076, 0.0454], ["C", "2i", 0.205, 0.8876, 0.7782], ["C", "2i", 0.3207, 0.1071, 0.2385], ["C", "2i", 0.3408, 0.3283, 0.1283], ["C", "2i", 0.3711, 0.2749, 0.2075], ["C", "2i", 0.391, 0.1268, 0.3235], ["C", "2i", 0.4876, 0.4463, 0.2648], ["C", "2i", 0.4926, 0.6954, 0.625], ["H", "2i", 0.0706, 0.3155, 0.7864], ["H", "2i", 0.0631, 0.1842, 0.0406], ["H", "2i", 0.1021, 0.518, 0.3582], ["H", "2i", 0.1405, 0.6322, 0.179], ["H", "2i", 0.0776, 0.3968, 0.8958], ["H", "2i", 0.1478, 0.059, 0.6103], ["H", "2i", 0.2353, 0.9703, 0.198], ["H", "2i", 0.2496, 0.0691, 0.0376], ["H", "2i", 0.2807, 0.2753, -0.006], ["H", "2i", 0.3234, 0.7649, -0.0017], ["H", "2i", 0.4085, 0.0289, 0.8964], ["H", "2i", 0.3956, 0.2719, 0.7607], ["H", "2i", 0.3846, 0.684, 0.078], ["H", "2i", 0.4383, 0.6864, 0.5586], ["O", "2i", 0.3694, 0.7985, 0.06], ["N", "2i", 0.2277, 0.0193, 0.7306], ["N", "2i", 0.2344, 0.7466, 0.8869], ["N", "2i", 0.2866, 0.9144, 0.8606], ["N", "2i", 0.4317, 0.5138, 0.1375], ["N", "2i", 0.443, 0.5347, 0.6532], ["N", "2i", 0.4819, 0.4142, 0.7799], ["Br", "2i", 0.125, 0.3046, 0.4957], ["Br", "2i", 0.3347, 0.9131, 0.3757]], "relaxed_in": "r²SCAN+rVV10", "starting_structure": "a measured one from the Crystallography Open Database"}, "values": {"mean_charges_e": {"C": 0.31, "H": 0.21, "O": -1.28, "N": -0.99, "Br": -0.07}, "charges_of_unlike_sites_e": {"C1": 0.03, "C2": -0.1, "C3": 0.0, "C4": -0.01, "C5": 0.57, "C6": 0.61, "C7": -0.01, "C8": 1.07, "C9": 0.02, "C10": 0.58, "C11": -0.01, "C12": -0.1, "C13": 1.07, "C14": 0.63, "H1": 0.04, "H2": 0.05, "H3": 0.09, "H4": 0.05, "H5": 0.04, "H6": 0.1, "H7": 0.11, "H8": 0.05, "H9": 0.04, "H10": 0.62, "H11": 0.56, "H12": 0.53, "H13": 0.62, "H14": 0.09, "N1": -1.32, "N2": -0.76, "N3": -0.9, "N4": -0.76, "N5": -1.29, "N6": -0.9}, "mean_basin_volumes_Å3": {"C": 9.1, "H": 5.5, "O": 20.4, "N": 14.6, "Br": 36.8}}, "ground_state": {"method": "r²SCAN+rVV10", "program": "our DFT code", "energy_above_hull_meV_per_atom": 280, "magnetic_order": "none"}, "notes_on_the_results": {"notes": ["The basins leave out 3% of the cell, where the density is under 0.001 electrons per bohr³."]}, "run_times": {"this_property": ["Our DFT code, r²SCAN+rVV10 single point with Bader charges (74 atoms, 50 k-points): 87 s on 16 vCPUs (Intel Xeon)."]}}